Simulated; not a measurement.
{"material": "NiGe on GaP(110)", "family": "semiconductors under one contact", "design": {"semiconductor": "GaP", "face": "(110)", "contact": "NiGe"}, "name": "NiGe on GaP(110)", "semiconductor": "GaP", "semiconductor_face": "(110)", "contact": "NiGe", "contact_structure": "MnP type", "contact_space_group": "Pnma", "spin": "none, so any magnetic order is left out", "terminating_element": null, "segregated_element": null, "method": "Periodic cells of alternating semiconductor and contact, each with two interfaces and its own orientation of the contact, which takes the strain. The learned potential PET-MAD chose each cell's endings and arrangement. Our DFT code then relaxed all but the semiconductor's middle in r²SCAN (PAW, 480 eV). A barrier joins r²SCAN's Fermi level to the bulk's HSE06 band edges through the electrostatic potential in that middle, with spin–orbit coupling in the valence edge. It and the interface energy are means of the cell's two interfaces. The interface energy is against the bulk semiconductor and the strained contact, whose strain energy is the learned potential's, at the chemical potentials given, which are in the middle of any range that is left free, and against the pure element for any added atoms. That with no reservoir has each cell at the potentials that favour it least, of those that the two crystals allow. A relaxation has settled once its forces are under 0.12 eV/Å and the next step promises under 0.03 eV, or once they are under 0.35 eV/Å and two steps have gained under 0.03 eV.", "check_against_measurements": {"summary": "The calculated electron barriers were compared with 84 published values, for cleanly laid metals and a few silicides on 16 semiconductors, and their difference between two semiconductors under one contact was 0.42 eV off (root mean square), or 0.38 eV without two partly finished cases. Diamond, SiC, GaN and ZnO were then set aside, as their barriers had been 0.6 to 1.2 eV off in separate checks of changing the contact, and on the other eleven it was 0.30 eV off, against 0.58 eV for predicting none, with barriers that were 0.16 eV too low on average, and nearly 0.4 eV on ZnS, ZnTe and CdTe. The difference between two contacts on one III–V crystal was worse than predicting none, and so was that between two nitrides or other such compounds on Si or Ge. On Ge, counting a later comparison, six of the seven contacts that were calculated under 0.35 eV measure 0.49 to 0.60. The ordered alloys, InAs, GaSb, AlSb, AlP, BP, BAs, BeTe, CdSe, the polar faces of CdS, compound contacts on any of these but Si and Ge, hole barriers, interface energies and the effect of changing the face are unchecked.", "properties": {"electron barrier": {"bar": "missed, with an error in a change of 0.42 eV, against a bar of 0.40 and 1.50 for predicting no change, once two partly finished cases are counted", "least_change_taken_as_resolved": "0.45 eV"}}, "failed": {"a barrier's change between two contacts on one III–V crystal": "an error in a change of 0.22 eV, against a bar of 0.40 and 0.17 for predicting no change", "a barrier's change between two nitrides or other such compounds on Si or Ge": "an error in a change of 0.36 eV, against a bar of 0.40 and 0.26 for predicting no change"}}, "notes": ["every interface is clean and at 0 K; the search lets the outer 3 to 4 Å of each crystal mix, which for a reactive metal can take up most or all of the contact, as that may be only 11 Å thick", "the search is short and can miss the lowest arrangement, and the barriers have no image lowering or band bending", "the k-mesh is shifted to leave out the zone's centre, so states at a band's very edge aren't sampled; a negative barrier means that the Fermi level lies in the band, and its size is rough", "VASP supplied the band edges' small steps from the k-mesh to the true extrema, and the spin–orbit shift"], "electron_barrier_eV": 1.31, "hole_barrier_eV": 0.92, "hse06_band_gap_eV": 2.23, "interface_energy_J_per_m2": 1.17, "interface_energy_with_no_reservoir_J_per_m2": 1.31, "values_are": "means over the cells", "cells_without_a_result": 0, "barrier_standard_error_eV": 0.07, "barrier_standard_error_is": "from the 0.14 eV by which such a contact's cells usually scatter", "chemical_potentials_against_the_elements_eV": {"Ga": -0.53, "P": -0.53, "Ni": -0.26, "Ge": -0.26}, "cells": [{"contact_face": "(111)", "contact_strains_percent": [5.8, -3.3], "area_angstrom2": 42.0, "formula": "Ga28Ge20Ni25P28", "electron_barrier_eV": 1.36, "hole_barrier_eV": 0.88, "interface_energy_J_per_m2": 1.02, "rough_electron_barriers_at_the_semiconductors_upper_and_lower_faces_from_the_field_in_its_middle_eV": [1.48, 1.24], "k_mesh": [4, 4, 1], "largest_force_eV_per_angstrom": 0.06, "relaxation_settled": true, "thickest_mixed_layer_angstrom": 0.5, "contact_atoms": 45, "contact_atoms_over_3.6_angstrom_from_the_semiconductors": 28, "structure_from_the_learned_potential": {"lattice_angstrom": [[3.854, 5.45, 0.0], [-3.854, 5.45, 0.0], [1.54, 1.092, 40.675]], "species": ["Ni", "Ni", "Ge", "Ni", "Ge", "Ge", "Ni", "Ge", "Ni", "Ni", "Ni", "Ga", "Ga", "P", "P", "Ni", "P", "P", "Ga", "Ga", "Ga", "Ga", "P", "P", "Ga", "P", "Ga", "P", "Ga", "P", "Ga", "P", "Ga", "P", "Ga", "P", "Ga", "P", "Ga", "P", "Ga", "P", "Ga", "P", "Ga", "P", "Ga", "P", "Ga", "P", "Ga", "P", "P", "P", "Ga", "Ga", "Ga", "Ga", "P", "P", "P", "Ga", "P", "Ga", "Ga", "Ga", "P", "P", "Ni", "Ni", "Ni", "Ge", "Ni", "Ge", "Ni", "Ge", "Ge", "Ni", "Ni", "Ge", "Ni", "Ge", "Ge", "Ni", "Ge", "Ni", "Ni", "Ge", "Ni", "Ge", "Ge", "Ni", "Ge", "Ni", "Ni", "Ge", "Ni", "Ge", "Ge", "Ni", "Ge"], "cartesian_positions_angstrom": [[2.271, 6.565, -15.668], [-0.232, 3.441, -15.378], [-1.793, 5.368, -14.691], [-1.723, 7.764, -14.412], [0.634, 7.757, -14.372], [1.383, 4.714, -14.298], [-0.18, 10.175, -14.01], [-0.161, 1.725, -13.726], [-0.273, 5.89, -12.99], [-1.817, 3.773, -12.994], [1.932, 4.931, -12.046], [-1.815, 7.887, -11.925], [0.985, 7.397, -11.713], [0.14, 9.684, -11.729], [-0.101, 4.164, -11.542], [-0.522, 1.992, -11.442], [-1.915, 6.882, -9.709], [1.98, 6.791, -9.604], [0.106, 10.868, -9.671], [-0.039, 5.417, -9.55], [-1.927, 8.192, -7.742], [1.934, 8.182, -7.684], [0.012, 9.534, -7.73], [-0.001, 4.08, -7.642], [0.011, 0.002, -5.787], [-1.922, 6.826, -5.802], [-0.001, 5.465, -5.751], [1.931, 6.805, -5.773], [1.927, 2.725, -3.854], [0.0, 9.538, -3.854], [-1.927, 2.725, -3.854], [0.0, 4.088, -3.854], [0.0, 0.0, -1.927], [-1.927, 6.812, -1.927], [0.0, 5.45, -1.927], [1.927, 6.812, -1.927], [-1.927, 8.175, 0.0], [0.0, 9.538, 0.0], [-1.927, 2.725, 0.0], [0.0, 4.088, 0.0], [0.0, 0.0, 1.927], [-1.927, 6.812, 1.927], [0.0, 5.45, 1.927], [1.927, 6.812, 1.927], [1.927, 2.725, 3.854], [0.0, 9.538, 3.854], [-1.927, 2.725, 3.854], [0.0, 4.088, 3.854], [-0.003, -0.002, 5.786], [-1.929, 6.81, 5.784], [-0.001, 5.456, 5.763], [1.924, 6.813, 5.783], [-0.001, 4.081, 7.668], [-0.009, 9.533, 7.717], [1.924, 8.179, 7.713], [-1.934, 8.165, 7.723], [0.002, 5.464, 9.559], [-0.01, 10.891, 9.654], [1.921, 6.81, 9.644], [-1.932, 6.794, 9.658], [0.011, 4.064, 11.417], [1.912, 8.202, 11.551], [-0.032, 9.527, 11.6], [-1.941, 8.135, 11.622], [-0.066, 5.177, 13.456], [-0.052, 10.82, 13.579], [-1.896, 6.732, 13.617], [2.412, 7.387, 13.71], [-1.266, 8.688, 14.389], [0.11, 3.204, 14.831], [1.727, 5.647, 14.967], [0.38, 7.569, 15.555], [0.166, 10.015, 15.951], [-1.382, 4.495, 16.044], [-2.071, 6.844, 16.06], [-0.547, 1.406, 16.33], [1.697, 3.88, 16.521], [0.21, 5.839, 17.215], [1.638, 8.137, 17.54], [0.063, 10.0, 18.315], [0.114, 1.599, 18.586], [-1.433, 6.953, 18.506], [-0.693, 4.027, 18.756], [1.625, 3.912, 18.874], [1.665, 6.354, 19.088], [0.109, 8.2, 19.828], [-2.334, 5.161, 20.109], [-0.038, 1.544, 20.92], [0.019, 3.999, 21.079], [2.338, 3.912, 21.193], [-0.791, 6.437, 21.329], [1.524, 6.353, 21.451], [1.574, 8.813, 21.644], [0.021, 10.652, 22.437], [-2.41, 7.57, 22.713], [-0.126, 3.974, 23.444], [-0.071, 6.415, 23.644], [2.24, 6.38, 23.755], [-0.881, 8.857, 23.946], [1.436, 8.79, 24.012], [-2.357, 5.786, 24.266]]}, "structure_relaxed_in_r2scan": {"lattice_angstrom": [[3.854, 5.45, 0.0], [-3.854, 5.45, 0.0], [1.54, 1.22, 40.759]], "species": ["Ni", "Ni", "Ge", "Ni", "Ge", "Ge", "Ni", "Ge", "Ni", "Ni", "Ni", "Ga", "Ga", "P", "P", "Ni", "P", "P", "Ga", "Ga", "Ga", "Ga", "P", "P", "Ga", "P", "Ga", "P", "Ga", "P", "Ga", "P", "Ga", "P", "Ga", "P", "Ga", "P", "Ga", "P", "Ga", "P", "Ga", "P", "Ga", "P", "Ga", "P", "Ga", "P", "Ga", "P", "P", "P", "Ga", "Ga", "Ga", "Ga", "P", "P", "P", "Ga", "P", "Ga", "Ga", "Ga", "P", "P", "Ni", "Ni", "Ni", "Ge", "Ni", "Ge", "Ni", "Ge", "Ge", "Ni", "Ni", "Ge", "Ni", "Ge", "Ge", "Ni", "Ge", "Ni", "Ni", "Ge", "Ni", "Ge", "Ge", "Ni", "Ge", "Ni", "Ni", "Ge", "Ni", "Ge", "Ge", "Ni", "Ge"], "cartesian_positions_angstrom": [[2.272, 6.53, -15.716], [-0.219, 3.398, -15.428], [-1.796, 5.358, -14.717], [-1.726, 7.748, -14.414], [0.64, 7.748, -14.408], [1.376, 4.717, -14.338], [-0.171, 10.133, -14.065], [-0.18, 1.707, -13.754], [-0.257, 5.904, -13.018], [-1.789, 3.756, -13.024], [1.961, 4.904, -12.103], [-1.773, 7.863, -11.907], [1.02, 7.394, -11.74], [0.158, 9.686, -11.744], [-0.087, 4.219, -11.532], [-0.505, 2.013, -11.452], [-1.933, 6.888, -9.665], [1.957, 6.791, -9.592], [0.076, 10.87, -9.679], [-0.066, 5.425, -9.521], [-1.937, 8.206, -7.724], [1.925, 8.18, -7.682], [0.008, 9.545, -7.726], [-0.016, 4.088, -7.625], [0.006, 0.001, -5.786], [-1.928, 6.833, -5.794], [-0.008, 5.469, -5.742], [1.927, 6.811, -5.772], [1.927, 2.725, -3.854], [0.0, 9.538, -3.854], [-1.927, 2.725, -3.854], [0.0, 4.088, -3.854], [0.0, 0.0, -1.927], [-1.927, 6.812, -1.927], [0.0, 5.45, -1.927], [1.927, 6.812, -1.927], [-1.927, 8.175, 0.0], [0.0, 9.538, 0.0], [-1.927, 2.725, 0.0], [0.0, 4.088, 0.0], [0.0, 0.0, 1.927], [-1.927, 6.812, 1.927], [0.0, 5.45, 1.927], [1.927, 6.812, 1.927], [1.927, 2.725, 3.854], [0.0, 9.538, 3.854], [-1.927, 2.725, 3.854], [0.0, 4.088, 3.854], [-0.0, -0.004, 5.78], [-1.926, 6.811, 5.776], [0.002, 5.452, 5.758], [1.927, 6.814, 5.776], [0.006, 4.078, 7.654], [-0.001, 9.535, 7.702], [1.929, 8.175, 7.706], [-1.924, 8.164, 7.711], [0.012, 5.456, 9.538], [0.002, 10.895, 9.628], [1.929, 6.808, 9.63], [-1.915, 6.795, 9.635], [0.038, 4.047, 11.383], [1.928, 8.197, 11.539], [-0.011, 9.528, 11.543], [-1.907, 8.119, 11.6], [-0.058, 5.138, 13.437], [-0.049, 10.766, 13.571], [-1.893, 6.71, 13.582], [2.435, 7.37, 13.709], [-1.278, 8.633, 14.423], [0.106, 3.213, 14.857], [1.732, 5.619, 14.95], [0.399, 7.554, 15.552], [0.153, 10.002, 15.968], [-1.403, 4.483, 16.081], [-2.085, 6.846, 16.105], [-0.566, 1.41, 16.324], [1.711, 3.856, 16.531], [0.191, 5.817, 17.235], [1.61, 8.108, 17.582], [0.04, 10.004, 18.33], [0.115, 1.572, 18.614], [-1.431, 6.938, 18.528], [-0.702, 4.01, 18.767], [1.615, 3.858, 18.898], [1.659, 6.316, 19.087], [0.093, 8.21, 19.851], [-2.333, 5.157, 20.138], [-0.046, 1.573, 20.949], [0.011, 4.037, 21.114], [2.338, 3.919, 21.223], [-0.785, 6.454, 21.343], [1.536, 6.335, 21.46], [1.579, 8.812, 21.667], [0.008, 10.688, 22.483], [-2.398, 7.59, 22.738], [-0.12, 4.043, 23.481], [-0.078, 6.487, 23.681], [2.236, 6.446, 23.788], [-0.888, 8.897, 23.994], [1.435, 8.85, 24.051], [-2.352, 5.834, 24.304]]}}, {"contact_face": "(101)", "contact_strains_percent": [5.3, -2.0], "area_angstrom2": 84.0, "formula": "Ga56Ge48Ni49P56", "electron_barrier_eV": 1.23, "hole_barrier_eV": 1.0, "interface_energy_J_per_m2": 1.16, "rough_electron_barriers_at_the_semiconductors_upper_and_lower_faces_from_the_field_in_its_middle_eV": [1.3, 1.16], "k_mesh": [4, 4, 1], "largest_force_eV_per_angstrom": 0.059, "relaxation_settled": true, "thickest_mixed_layer_angstrom": 0.2, "contact_atoms": 97, "contact_atoms_over_3.6_angstrom_from_the_semiconductors": 67, "structure_from_the_learned_potential": {"lattice_angstrom": [[7.707, 0.0, 0.0], [0.0, 10.9, 0.0], [-2.936, -1.3, 42.643]], "species": ["Ni", "Ni", "Ge", "Ni", "Ge", "Ge", "Ni", "Ni", "Ni", "Ge", "Ge", "Ge", "Ge", "Ge", "Ge", "Ni", "Ni", "Ge", "Ni", "Ge", "Ni", "Ni", "Ge", "Ni", "P", "Ga", "Ni", "Ga", "P", "Ga", "P", "P", "Ga", "P", "P", "P", "Ga", "Ga", "P", "Ga", "Ga", "Ga", "Ga", "Ga", "Ga", "P", "P", "P", "P", "Ga", "P", "Ga", "P", "Ga", "P", "Ga", "P", "Ga", "P", "Ga", "P", "Ga", "P", "Ga", "P", "Ga", "P", "Ga", "P", "Ga", "P", "Ga", "P", "Ga", "P", "Ga", "P", "Ga", "P", "Ga", "P", "Ga", "P", "Ga", "P", "Ga", "P", "Ga", "P", "Ga", "P", "Ga", "P", "Ga", "P", "Ga", "P", "Ga", "P", "Ga", "P", "Ga", "P", "Ga", "P", "P", "P", "P", "P", "Ga", "Ga", "Ga", "Ga", "Ga", "Ga", "Ga", "Ga", "P", "P", "P", "P", "P", "Ga", "Ga", "P", "P", "Ga", "P", "Ga", "Ga", "Ga", "P", "P", "Ga", "P", "Ga", "P", "Ni", "Ge", "Ni", "Ge", "Ni", "Ni", "Ni", "Ge", "Ni", "Ge", "Ge", "Ge", "Ge", "Ge", "Ge", "Ni", "Ni", "Ge", "Ni", "Ni", "Ge", "Ni", "Ge", "Ni", "Ni", "Ni", "Ni", "Ni", "Ni", "Ni", "Ge", "Ge", "Ge", "Ge", "Ge", "Ge", "Ge", "Ge", "Ge", "Ge", "Ge", "Ge", "Ni", "Ni", "Ni", "Ni", "Ni", "Ni", "Ni", "Ni", "Ni", "Ni", "Ni", "Ni", "Ge", "Ge", "Ge", "Ge", "Ge", "Ge", "Ge", "Ge", "Ge", "Ge", "Ge", "Ge", "Ni", "Ni", "Ni", "Ni", "Ni", "Ni"], "cartesian_positions_angstrom": [[5.819, 1.525, -15.901], [5.824, 5.219, -15.765], [3.463, 1.529, -15.818], [5.843, 8.763, -15.673], [3.463, 5.175, -15.754], [3.478, 8.768, -15.696], [1.88, 3.358, -15.788], [1.842, 6.978, -15.751], [1.906, 10.552, -15.661], [0.44, 5.142, -15.048], [0.435, 1.539, -15.06], [0.455, 8.754, -14.823], [6.075, 3.325, -14.2], [6.028, 10.67, -14.122], [6.025, 6.98, -13.992], [4.566, 1.553, -13.724], [4.496, 5.174, -13.6], [2.96, 6.959, -13.588], [4.506, 8.861, -13.543], [3.015, 3.33, -13.562], [0.662, 3.347, -13.469], [0.604, 10.748, -13.41], [2.98, 10.812, -13.351], [0.664, 6.753, -13.294], [0.409, 4.938, -12.034], [1.417, 1.7, -11.992], [6.219, 5.934, -11.831], [5.232, 2.266, -11.639], [4.542, 4.504, -11.543], [5.878, 8.354, -11.532], [0.08, 9.673, -11.562], [3.676, 9.35, -11.51], [1.719, 8.003, -11.411], [1.954, 1.349, -9.696], [5.827, 6.876, -9.643], [5.792, 1.274, -9.598], [0.053, 5.427, -9.695], [3.85, 10.835, -9.636], [1.921, 6.794, -9.46], [3.869, 5.536, -9.557], [0.056, 10.859, -9.559], [1.922, 2.743, -7.766], [5.751, 2.694, -7.715], [5.825, 8.21, -7.675], [1.945, 8.179, -7.604], [7.673, 4.049, -7.788], [3.858, 4.082, -7.717], [3.867, 9.524, -7.683], [0.036, 9.544, -7.638], [0.015, 0.025, -5.751], [5.785, 6.795, -5.788], [-0.006, 5.42, -5.807], [5.783, 1.357, -5.776], [3.855, 0.009, -5.77], [1.924, 6.773, -5.744], [3.859, 5.436, -5.774], [1.935, 1.384, -5.812], [1.927, 2.725, -3.854], [0.0, 9.538, -3.854], [1.927, 8.175, -3.854], [0.0, 4.088, -3.854], [5.781, 2.725, -3.854], [3.854, 9.538, -3.854], [5.781, 8.175, -3.854], [3.854, 4.088, -3.854], [3.854, 5.45, -1.927], [1.927, 1.362, -1.927], [3.854, 0.0, -1.927], [1.927, 6.812, -1.927], [0.0, 5.45, -1.927], [5.781, 1.362, -1.927], [0.0, 0.0, -1.927], [5.781, 6.812, -1.927], [5.781, 8.175, 0.0], [3.854, 4.088, 0.0], [5.781, 2.725, 0.0], [3.854, 9.538, 0.0], [1.927, 8.175, 0.0], [0.0, 4.088, 0.0], [1.927, 2.725, 0.0], [0.0, 9.538, 0.0], [0.0, 0.0, 1.927], [5.781, 6.812, 1.927], [0.0, 5.45, 1.927], [5.781, 1.362, 1.927], [3.854, 0.0, 1.927], [1.927, 6.812, 1.927], [3.854, 5.45, 1.927], [1.927, 1.362, 1.927], [1.927, 2.725, 3.854], [0.0, 9.538, 3.854], [1.927, 8.175, 3.854], [0.0, 4.088, 3.854], [5.781, 2.725, 3.854], [3.854, 9.538, 3.854], [5.781, 8.175, 3.854], [3.854, 4.088, 3.854], [3.848, 5.449, 5.767], [1.918, 1.362, 5.78], [3.846, 0.007, 5.775], [1.919, 6.805, 5.788], [-0.007, 5.445, 5.78], [5.776, 1.362, 5.784], [-0.005, 0.002, 5.785], [5.776, 6.806, 5.78], [3.838, 4.085, 7.684], [3.837, 9.519, 7.685], [-0.003, 9.516, 7.706], [-0.009, 4.09, 7.724], [5.772, 8.181, 7.69], [5.774, 2.716, 7.714], [1.911, 2.713, 7.708], [1.914, 8.164, 7.714], [3.833, 5.513, 9.563], [3.825, 10.85, 9.622], [7.683, 5.504, 9.622], [0.009, 10.815, 9.676], [5.792, 1.262, 9.598], [1.901, 1.317, 9.619], [5.759, 6.864, 9.632], [1.9, 6.876, 9.697], [3.868, 4.004, 11.324], [5.781, 2.694, 11.424], [1.89, 2.781, 11.459], [7.677, 4.094, 11.5], [3.838, 9.546, 11.604], [5.754, 8.155, 11.624], [7.638, 9.572, 11.727], [1.88, 8.196, 11.715], [3.841, 0.295, 13.26], [4.129, 5.103, 13.324], [2.172, 6.482, 13.427], [1.822, 1.538, 13.429], [7.636, 5.32, 13.493], [5.788, 6.748, 13.511], [7.541, 0.267, 13.551], [5.646, 1.836, 13.65], [5.306, 3.587, 15.169], [3.049, 7.814, 15.235], [5.329, 0.277, 15.345], [2.984, 3.872, 15.414], [1.402, 5.754, 15.404], [5.356, 7.586, 15.459], [1.506, 2.05, 15.534], [2.981, 11.026, 15.649], [1.413, 9.347, 15.7], [7.64, 3.875, 15.798], [7.64, 7.553, 16.057], [7.63, 11.107, 16.18], [5.496, 5.584, 16.733], [5.521, 9.363, 16.927], [5.519, 2.037, 16.938], [4.075, 3.847, 17.624], [4.03, 7.444, 17.603], [2.453, 5.662, 17.55], [4.102, 0.243, 17.751], [0.094, 5.63, 17.581], [2.488, 2.048, 17.698], [0.13, 2.125, 17.639], [2.493, 9.31, 17.794], [0.119, 9.34, 17.829], [1.974, 0.246, 19.266], [1.943, 3.898, 19.168], [1.935, 7.449, 19.168], [5.747, 2.067, 19.247], [5.7, 5.651, 19.125], [5.744, 9.352, 19.276], [7.337, 0.297, 19.233], [7.315, 3.89, 19.186], [7.285, 7.444, 19.173], [4.312, 0.24, 20.053], [4.272, 3.882, 19.956], [4.299, 7.484, 19.922], [2.109, 2.086, 20.774], [2.127, 5.679, 20.76], [2.106, 9.283, 20.782], [6.79, 2.051, 21.493], [6.766, 5.691, 21.418], [6.797, 9.307, 21.485], [0.659, 0.238, 21.486], [0.639, 3.887, 21.442], [0.645, 7.477, 21.442], [4.457, 2.088, 21.554], [4.455, 5.702, 21.529], [4.459, 9.264, 21.552], [6.26, 0.208, 23.032], [6.234, 3.892, 22.992], [6.241, 7.501, 23.014], [2.337, 2.059, 23.094], [2.338, 5.695, 23.089], [2.356, 9.295, 23.115], [3.912, 0.226, 23.053], [3.901, 3.888, 23.076], [3.927, 7.485, 23.135], [0.899, 0.211, 23.808], [0.87, 3.889, 23.77], [0.863, 7.492, 23.777], [6.396, 2.065, 24.549], [6.428, 5.692, 24.571], [6.408, 9.291, 24.638], [3.375, 2.091, 25.334], [3.378, 5.709, 25.35], [3.408, 9.248, 25.378], [4.951, 0.242, 25.258], [4.955, 3.893, 25.288], [5.0, 7.463, 25.428], [1.028, 2.07, 25.322], [1.048, 5.695, 25.367], [1.049, 9.276, 25.374]]}, "structure_relaxed_in_r2scan": {"lattice_angstrom": [[7.707, 0.0, 0.0], [0.0, 10.9, 0.0], [-3.053, -1.292, 42.663]], "species": ["Ni", "Ni", "Ge", "Ni", "Ge", "Ge", "Ni", "Ni", "Ni", "Ge", "Ge", "Ge", "Ge", "Ge", "Ge", "Ni", "Ni", "Ge", "Ni", "Ge", "Ni", "Ni", "Ge", "Ni", "P", "Ga", "Ni", "Ga", "P", "Ga", "P", "P", "Ga", "P", "P", "P", "Ga", "Ga", "P", "Ga", "Ga", "Ga", "Ga", "Ga", "Ga", "P", "P", "P", "P", "Ga", "P", "Ga", "P", "Ga", "P", "Ga", "P", "Ga", "P", "Ga", "P", "Ga", "P", "Ga", "P", "Ga", "P", "Ga", "P", "Ga", "P", "Ga", "P", "Ga", "P", "Ga", "P", "Ga", "P", "Ga", "P", "Ga", "P", "Ga", "P", "Ga", "P", "Ga", "P", "Ga", "P", "Ga", "P", "Ga", "P", "Ga", "P", "Ga", "P", "Ga", "P", "Ga", "P", "Ga", "P", "P", "P", "P", "P", "Ga", "Ga", "Ga", "Ga", "Ga", "Ga", "Ga", "Ga", "P", "P", "P", "P", "P", "Ga", "Ga", "P", "P", "Ga", "P", "Ga", "Ga", "Ga", "P", "P", "Ga", "P", "Ga", "P", "Ni", "Ge", "Ni", "Ge", "Ni", "Ni", "Ni", "Ge", "Ni", "Ge", "Ge", "Ge", "Ge", "Ge", "Ge", "Ni", "Ni", "Ge", "Ni", "Ni", "Ge", "Ni", "Ge", "Ni", "Ni", "Ni", "Ni", "Ni", "Ni", "Ni", "Ge", "Ge", "Ge", "Ge", "Ge", "Ge", "Ge", "Ge", "Ge", "Ge", "Ge", "Ge", "Ni", "Ni", "Ni", "Ni", "Ni", "Ni", "Ni", "Ni", "Ni", "Ni", "Ni", "Ni", "Ge", "Ge", "Ge", "Ge", "Ge", "Ge", "Ge", "Ge", "Ge", "Ge", "Ge", "Ge", "Ni", "Ni", "Ni", "Ni", "Ni", "Ni"], "cartesian_positions_angstrom": [[5.794, 1.519, -15.918], [5.821, 5.215, -15.769], [3.455, 1.516, -15.783], [5.829, 8.767, -15.696], [3.456, 5.169, -15.749], [3.467, 8.769, -15.681], [1.879, 3.339, -15.794], [1.834, 6.968, -15.808], [1.883, 10.552, -15.695], [0.434, 5.141, -15.042], [0.393, 1.524, -15.026], [0.437, 8.731, -14.801], [6.063, 3.307, -14.206], [6.028, 10.68, -14.103], [6.055, 6.974, -14.018], [4.565, 1.553, -13.691], [4.492, 5.193, -13.59], [2.94, 6.956, -13.633], [4.513, 8.813, -13.527], [3.018, 3.341, -13.589], [0.671, 3.336, -13.48], [0.624, 10.733, -13.403], [3.003, 10.757, -13.406], [0.671, 6.72, -13.296], [0.379, 4.904, -12.046], [1.454, 1.676, -12.04], [6.213, 5.96, -11.836], [5.342, 2.292, -11.664], [4.529, 4.501, -11.538], [5.851, 8.373, -11.53], [0.05, 9.688, -11.543], [3.643, 9.342, -11.502], [1.69, 8.012, -11.446], [1.949, 1.364, -9.717], [5.802, 6.874, -9.655], [5.796, 1.294, -9.596], [0.04, 5.43, -9.704], [3.85, 10.846, -9.646], [1.896, 6.804, -9.478], [3.841, 5.537, -9.57], [0.05, 10.88, -9.554], [1.919, 2.749, -7.779], [5.743, 2.706, -7.718], [5.826, 8.218, -7.688], [1.941, 8.188, -7.617], [7.668, 4.057, -7.783], [3.848, 4.093, -7.709], [3.866, 9.532, -7.689], [0.034, 9.552, -7.636], [0.01, 0.034, -5.749], [5.785, 6.805, -5.793], [-0.006, 5.426, -5.816], [5.78, 1.372, -5.774], [3.856, 0.014, -5.776], [1.924, 6.786, -5.745], [3.856, 5.442, -5.777], [1.934, 1.391, -5.815], [1.927, 2.725, -3.854], [0.0, 9.538, -3.854], [1.927, 8.175, -3.854], [0.0, 4.088, -3.854], [5.781, 2.725, -3.854], [3.854, 9.538, -3.854], [5.781, 8.175, -3.854], [3.854, 4.088, -3.854], [3.854, 5.45, -1.927], [1.927, 1.362, -1.927], [3.854, 0.0, -1.927], [1.927, 6.812, -1.927], [0.0, 5.45, -1.927], [5.781, 1.362, -1.927], [0.0, 0.0, -1.927], [5.781, 6.812, -1.927], [5.781, 8.175, 0.0], [3.854, 4.088, 0.0], [5.781, 2.725, 0.0], [3.854, 9.538, 0.0], [1.927, 8.175, 0.0], [0.0, 4.088, 0.0], [1.927, 2.725, 0.0], [0.0, 9.538, 0.0], [0.0, 0.0, 1.927], [5.781, 6.812, 1.927], [0.0, 5.45, 1.927], [5.781, 1.362, 1.927], [3.854, 0.0, 1.927], [1.927, 6.812, 1.927], [3.854, 5.45, 1.927], [1.927, 1.362, 1.927], [1.927, 2.725, 3.854], [0.0, 9.538, 3.854], [1.927, 8.175, 3.854], [0.0, 4.088, 3.854], [5.781, 2.725, 3.854], [3.854, 9.538, 3.854], [5.781, 8.175, 3.854], [3.854, 4.088, 3.854], [3.85, 5.443, 5.771], [1.92, 1.362, 5.771], [3.848, 0.003, 5.78], [1.924, 6.802, 5.783], [-0.005, 5.444, 5.785], [5.778, 1.363, 5.782], [-0.003, -0.002, 5.79], [5.776, 6.805, 5.773], [3.841, 4.083, 7.688], [3.842, 9.522, 7.689], [0.0, 9.514, 7.706], [-0.006, 4.093, 7.723], [5.775, 8.176, 7.693], [5.777, 2.718, 7.719], [1.913, 2.713, 7.704], [1.92, 8.161, 7.715], [3.841, 5.499, 9.578], [3.831, 10.854, 9.629], [7.691, 5.498, 9.634], [0.015, 10.817, 9.673], [5.798, 1.263, 9.602], [1.908, 1.315, 9.606], [5.764, 6.851, 9.63], [1.91, 6.864, 9.69], [3.882, 3.983, 11.338], [5.804, 2.685, 11.438], [1.9, 2.754, 11.462], [7.694, 4.096, 11.523], [3.845, 9.547, 11.606], [5.756, 8.154, 11.609], [7.642, 9.557, 11.706], [1.886, 8.186, 11.704], [3.845, 0.295, 13.266], [4.134, 5.103, 13.34], [2.19, 6.472, 13.404], [1.81, 1.509, 13.416], [7.652, 5.353, 13.511], [5.786, 6.755, 13.484], [7.568, 0.176, 13.589], [5.654, 1.846, 13.678], [5.306, 3.598, 15.148], [3.063, 7.804, 15.243], [5.369, 0.253, 15.295], [3.017, 3.919, 15.471], [1.421, 5.783, 15.402], [5.362, 7.599, 15.441], [1.553, 2.095, 15.525], [3.007, 11.039, 15.669], [1.431, 9.342, 15.699], [7.659, 3.899, 15.807], [7.639, 7.573, 16.091], [7.676, 11.102, 16.184], [5.562, 5.611, 16.724], [5.589, 9.367, 16.907], [5.564, 2.037, 16.896], [4.129, 3.856, 17.669], [4.08, 7.462, 17.649], [2.508, 5.684, 17.538], [4.158, 0.248, 17.776], [0.161, 5.651, 17.614], [2.539, 2.05, 17.683], [0.162, 2.143, 17.618], [2.54, 9.31, 17.767], [0.17, 9.345, 17.852], [1.964, 0.234, 19.255], [1.941, 3.887, 19.156], [1.926, 7.475, 19.175], [5.744, 2.067, 19.206], [5.722, 5.664, 19.115], [5.741, 9.362, 19.253], [7.341, 0.3, 19.26], [7.32, 3.891, 19.204], [7.288, 7.467, 19.203], [4.29, 0.24, 20.087], [4.272, 3.89, 19.998], [4.296, 7.487, 19.961], [2.154, 2.082, 20.743], [2.16, 5.683, 20.734], [2.147, 9.29, 20.768], [6.811, 2.061, 21.46], [6.789, 5.685, 21.409], [6.822, 9.32, 21.467], [0.682, 0.245, 21.535], [0.67, 3.887, 21.483], [0.669, 7.482, 21.486], [4.494, 2.086, 21.579], [4.484, 5.704, 21.563], [4.498, 9.274, 21.577], [6.179, 0.221, 23.031], [6.164, 3.878, 22.981], [6.182, 7.504, 23.0], [2.275, 2.057, 23.061], [2.278, 5.701, 23.068], [2.305, 9.295, 23.089], [3.852, 0.233, 23.1], [3.842, 3.888, 23.108], [3.877, 7.488, 23.162], [0.82, 0.22, 23.855], [0.799, 3.885, 23.813], [0.8, 7.495, 23.833], [6.383, 2.059, 24.548], [6.389, 5.694, 24.544], [6.382, 9.296, 24.619], [3.328, 2.087, 25.318], [3.334, 5.711, 25.355], [3.356, 9.259, 25.371], [4.896, 0.236, 25.32], [4.913, 3.884, 25.326], [4.939, 7.477, 25.47], [1.004, 2.073, 25.378], [1.012, 5.683, 25.401], [1.016, 9.292, 25.412]]}}, {"contact_face": "(001)", "contact_strains_percent": [1.5, -5.8], "area_angstrom2": 105.0, "formula": "Ga70Ge48Ni60P70", "electron_barrier_eV": 1.41, "hole_barrier_eV": 0.83, "interface_energy_J_per_m2": 1.07, "k_mesh": [4, 2, 1], "largest_force_eV_per_angstrom": 0.047, "relaxation_settled": true, "thickest_mixed_layer_angstrom": 0.0, "contact_atoms": 108, "contact_atoms_over_3.6_angstrom_from_the_semiconductors": 60, "structure_from_the_learned_potential": {"lattice_angstrom": [[3.854, 5.45, 0.0], [-11.561, 10.9, 0.0], [-2.923, -1.402, 40.424]], "species": ["Ni", "Ni", "Ni", "Ni", "Ni", "Ni", "Ge", "Ge", "Ge", "Ge", "Ge", "Ge", "Ge", "Ge", "Ge", "Ge", "Ge", "Ge", "Ni", "Ni", "Ni", "Ni", "Ni", "Ni", "Ni", "Ni", "Ni", "Ni", "Ni", "Ni", "Ga", "Ga", "P", "P", "P", "Ga", "P", "P", "Ga", "Ga", "P", "Ga", "Ga", "P", "Ga", "P", "Ga", "Ga", "P", "P", "P", "P", "Ga", "Ga", "P", "P", "P", "Ga", "Ga", "Ga", "Ga", "Ga", "Ga", "Ga", "Ga", "P", "P", "P", "P", "P", "Ga", "P", "Ga", "P", "Ga", "P", "Ga", "P", "Ga", "P", "Ga", "P", "Ga", "P", "Ga", "P", "Ga", "P", "Ga", "P", "Ga", "P", "Ga", "P", "Ga", "P", "Ga", "P", "Ga", "P", "Ga", "P", "Ga", "P", "Ga", "P", "Ga", "P", "Ga", "P", "Ga", "P", "Ga", "P", "Ga", "P", "Ga", "P", "Ga", "P", "Ga", "P", "Ga", "P", "Ga", "P", "Ga", "P", "Ga", "P", "Ga", "P", "Ga", "P", "Ga", "P", "Ga", "P", "Ga", "P", "P", "P", "P", "Ga", "P", "Ga", "P", "Ga", "Ga", "Ga", "Ga", "P", "P", "Ga", "Ga", "P", "Ga", "P", "Ga", "P", "P", "Ga", "P", "Ga", "P", "Ga", "P", "P", "Ga", "Ga", "Ni", "Ni", "Ni", "Ni", "Ni", "Ni", "Ni", "Ni", "Ni", "Ni", "Ni", "Ni", "Ge", "Ge", "Ge", "Ge", "Ge", "Ge", "Ge", "Ge", "Ge", "Ge", "Ge", "Ge", "Ni", "Ni", "Ni", "Ni", "Ni", "Ni", "Ni", "Ni", "Ni", "Ni", "Ni", "Ni", "Ge", "Ge", "Ge", "Ge", "Ge", "Ge", "Ge", "Ge", "Ge", "Ge", "Ge", "Ge", "Ni", "Ni", "Ni", "Ni", "Ni", "Ni", "Ni", "Ni", "Ni", "Ni", "Ni", "Ni", "Ge", "Ge", "Ge", "Ge", "Ge", "Ge", "Ge", "Ge", "Ge", "Ge", "Ge", "Ge", "Ni", "Ni", "Ni", "Ni", "Ni", "Ni"], "cartesian_positions_angstrom": [[0.231, 5.339, -17.997], [-8.949, 10.606, -17.935], [-2.481, 10.653, -17.925], [-1.91, 2.541, -17.872], [-6.934, 13.578, -17.791], [-4.368, 8.135, -17.76], [2.453, 5.825, -17.213], [-4.142, 5.947, -17.03], [-2.046, 8.523, -17.107], [0.368, 3.12, -17.083], [-6.758, 11.386, -16.998], [-8.532, 8.537, -16.953], [-3.682, 11.496, -16.209], [-10.187, 11.408, -16.199], [-5.816, 8.978, -16.04], [-8.492, 14.282, -16.064], [-3.263, 3.54, -16.07], [-0.84, 5.896, -16.056], [-1.069, 3.639, -15.339], [-3.503, 9.258, -15.316], [1.218, 6.844, -15.419], [-6.248, 14.631, -15.214], [-4.974, 7.008, -15.053], [-2.838, 5.659, -15.013], [-7.73, 12.356, -14.912], [-1.245, 7.918, -14.992], [3.207, 5.453, -15.003], [-5.578, 11.021, -14.884], [1.105, 2.416, -14.876], [-7.684, 7.914, -14.812], [0.818, 4.758, -14.094], [-1.03, 10.214, -14.023], [-1.037, 1.908, -13.968], [-3.072, 7.549, -13.925], [-5.841, 12.943, -13.818], [-7.684, 10.175, -13.824], [-6.306, 6.912, -13.309], [-9.236, 12.352, -13.282], [-3.948, 10.531, -13.288], [-10.734, 10.554, -13.27], [-3.945, 3.983, -11.862], [-1.745, 2.829, -11.832], [-2.086, 8.084, -11.663], [0.182, 4.256, -11.725], [-5.735, 13.597, -11.482], [-7.712, 9.565, -11.49], [-9.516, 13.732, -11.419], [-5.888, 8.122, -11.352], [-7.584, 15.026, -11.31], [-3.966, 9.44, -11.279], [1.984, 6.954, -9.786], [-1.959, 6.699, -9.76], [-3.886, 5.303, -9.799], [0.093, 5.529, -9.754], [-5.776, 12.242, -9.578], [-5.79, 6.694, -9.536], [-9.592, 12.348, -9.529], [-7.724, 10.935, -9.592], [-7.669, 16.492, -9.522], [-3.89, 10.875, -9.464], [-1.936, 8.088, -7.779], [-1.89, 2.776, -7.781], [-5.78, 8.124, -7.656], [-5.79, 13.665, -7.69], [-9.617, 13.706, -7.638], [-3.875, 4.034, -7.788], [0.03, 4.167, -7.77], [-7.691, 9.524, -7.696], [-7.695, 15.058, -7.65], [-3.854, 9.463, -7.621], [-7.701, 10.905, -5.776], [-5.778, 12.266, -5.784], [-3.857, 5.409, -5.823], [-1.933, 6.79, -5.802], [-3.857, 10.891, -5.756], [-5.781, 6.777, -5.746], [-11.557, 10.946, -5.737], [-9.621, 12.282, -5.761], [0.015, 5.468, -5.795], [1.936, 6.855, -5.822], [-5.781, 13.625, -3.854], [-7.708, 9.538, -3.854], [-1.927, 8.175, -3.854], [-3.854, 4.088, -3.854], [-5.781, 8.175, -3.854], [-3.854, 9.538, -3.854], [1.927, 2.725, -3.854], [-7.708, 14.988, -3.854], [-1.927, 2.725, -3.854], [0.0, 4.088, -3.854], [-7.708, 10.9, -1.927], [-5.781, 12.262, -1.927], [-3.854, 5.45, -1.927], [-1.927, 6.812, -1.927], [-3.854, 10.9, -1.927], [-5.781, 6.812, -1.927], [0.0, 0.0, -1.927], [-9.634, 12.262, -1.927], [0.0, 5.45, -1.927], [1.927, 6.812, -1.927], [-5.781, 13.625, 0.0], [-7.708, 9.538, 0.0], [-1.927, 8.175, 0.0], [-3.854, 4.088, 0.0], [-5.781, 8.175, 0.0], [-3.854, 9.538, 0.0], [1.927, 2.725, 0.0], [-7.708, 14.988, 0.0], [-1.927, 2.725, 0.0], [0.0, 4.088, 0.0], [-7.708, 10.9, 1.927], [-5.781, 12.262, 1.927], [-3.854, 5.45, 1.927], [-1.927, 6.812, 1.927], [-3.854, 10.9, 1.927], [-5.781, 6.812, 1.927], [-11.561, 10.9, 1.927], [-9.634, 12.262, 1.927], [0.0, 5.45, 1.927], [1.927, 6.812, 1.927], [-5.781, 13.625, 3.854], [-7.708, 9.538, 3.854], [-1.927, 8.175, 3.854], [-3.854, 4.088, 3.854], [-5.781, 8.175, 3.854], [-3.854, 9.538, 3.854], [1.927, 2.725, 3.854], [-7.708, 14.988, 3.854], [-1.927, 2.725, 3.854], [0.0, 4.088, 3.854], [-7.692, 10.922, 5.822], [-5.774, 12.326, 5.833], [-3.869, 5.472, 5.771], [-1.926, 6.799, 5.777], [-3.861, 10.964, 5.724], [-5.783, 6.851, 5.753], [-11.568, 10.822, 5.844], [-9.655, 12.222, 5.826], [-0.006, 5.416, 5.767], [1.923, 6.741, 5.707], [-0.017, 3.96, 7.622], [-3.836, 9.611, 7.616], [-3.868, 4.052, 7.66], [-5.765, 8.303, 7.61], [-7.748, 14.869, 7.817], [-1.975, 2.697, 7.55], [-7.673, 9.665, 7.844], [-1.968, 8.202, 7.675], [-5.706, 13.684, 7.82], [-9.669, 13.465, 7.853], [-0.127, 5.387, 9.434], [1.799, 6.699, 9.356], [-5.68, 6.831, 9.393], [-3.762, 10.996, 9.505], [-3.83, 5.403, 9.565], [-1.957, 6.822, 9.57], [-7.878, 16.244, 9.727], [-5.625, 12.418, 9.803], [-7.542, 10.979, 9.905], [-9.74, 12.14, 9.926], [-3.476, 9.606, 11.359], [-4.976, 7.806, 11.351], [-0.555, 4.173, 11.383], [-2.038, 2.333, 11.364], [-3.934, 4.741, 11.899], [-1.94, 7.425, 11.908], [2.713, 4.804, 11.989], [-6.808, 10.052, 12.038], [0.891, 2.027, 12.087], [-4.966, 12.912, 12.166], [-1.923, 5.163, 12.899], [-4.676, 10.577, 12.957], [0.172, 8.264, 12.949], [-1.976, 9.609, 12.994], [-6.453, 8.144, 13.085], [-10.882, 10.628, 13.061], [-8.646, 13.823, 13.112], [0.806, 4.276, 13.09], [-4.337, 6.431, 13.294], [-8.422, 9.563, 13.478], [2.266, 6.507, 13.389], [-6.858, 11.78, 13.416], [-6.613, 14.038, 14.089], [-9.053, 11.699, 14.151], [-0.053, 6.22, 14.112], [-2.726, 11.534, 14.166], [-4.422, 8.658, 14.272], [-1.802, 3.288, 14.289], [-2.778, 5.785, 15.052], [-0.993, 8.621, 15.061], [-5.407, 11.267, 15.164], [1.547, 3.202, 15.093], [3.74, 5.77, 15.172], [-7.23, 8.524, 15.289], [1.427, 5.4, 15.82], [-5.044, 5.344, 15.871], [-7.691, 10.699, 15.942], [-3.176, 7.873, 16.016], [-0.612, 2.425, 15.999], [-5.613, 13.473, 16.07], [-0.895, 6.672, 16.436], [-2.827, 3.9, 16.499], [-3.541, 11.978, 16.537], [-7.998, 14.682, 16.38], [-5.304, 9.408, 16.578], [-9.798, 12.228, 16.477], [1.366, 7.17, 17.307], [-0.502, 4.48, 17.17], [-5.112, 7.185, 17.289], [-9.592, 9.995, 17.259], [-3.022, 9.857, 17.284], [-7.528, 12.601, 17.304], [2.313, 4.725, 18.087], [0.281, 2.023, 18.204], [-4.206, 4.76, 18.148], [-4.839, 12.926, 18.263], [-2.244, 7.45, 18.213], [-6.768, 10.19, 18.196], [-10.851, 10.779, 19.024], [-8.99, 13.441, 18.933], [-1.903, 5.26, 18.918], [-6.412, 8.012, 19.012], [0.04, 8.047, 18.955], [-4.434, 10.746, 18.976], [2.251, 6.56, 19.548], [0.421, 4.021, 19.424], [-4.178, 6.649, 19.511], [-8.642, 9.426, 19.548], [-2.185, 9.387, 19.552], [-6.722, 12.066, 19.583], [-0.074, 6.121, 20.302], [-1.858, 3.342, 20.235], [-2.595, 11.549, 20.38], [-7.076, 14.252, 20.284], [-4.488, 8.829, 20.301], [-9.011, 11.592, 20.372], [3.719, 5.75, 21.259], [1.61, 3.102, 21.184], [-2.834, 5.879, 21.205], [-7.328, 8.551, 21.23], [-0.775, 8.516, 21.222], [-5.31, 11.276, 21.286], [1.428, 5.321, 21.908], [-0.663, 2.4, 22.015], [-5.104, 5.176, 22.038], [-5.739, 13.46, 22.066], [-3.065, 8.106, 22.026], [-7.624, 10.729, 22.006]]}, "structure_relaxed_in_r2scan": {"lattice_angstrom": [[3.854, 5.45, 0.0], [-11.561, 10.9, 0.0], [-2.91, -1.403, 40.402]], "species": ["Ni", "Ni", "Ni", "Ni", "Ni", "Ni", "Ge", "Ge", "Ge", "Ge", "Ge", "Ge", "Ge", "Ge", "Ge", "Ge", "Ge", "Ge", "Ni", "Ni", "Ni", "Ni", "Ni", "Ni", "Ni", "Ni", "Ni", "Ni", "Ni", "Ni", "Ga", "Ga", "P", "P", "P", "Ga", "P", "P", "Ga", "Ga", "P", "Ga", "Ga", "P", "Ga", "P", "Ga", "Ga", "P", "P", "P", "P", "Ga", "Ga", "P", "P", "P", "Ga", "Ga", "Ga", "Ga", "Ga", "Ga", "Ga", "Ga", "P", "P", "P", "P", "P", "Ga", "P", "Ga", "P", "Ga", "P", "Ga", "P", "Ga", "P", "Ga", "P", "Ga", "P", "Ga", "P", "Ga", "P", "Ga", "P", "Ga", "P", "Ga", "P", "Ga", "P", "Ga", "P", "Ga", "P", "Ga", "P", "Ga", "P", "Ga", "P", "Ga", "P", "Ga", "P", "Ga", "P", "Ga", "P", "Ga", "P", "Ga", "P", "Ga", "P", "Ga", "P", "Ga", "P", "Ga", "P", "Ga", "P", "Ga", "P", "Ga", "P", "Ga", "P", "Ga", "P", "Ga", "P", "Ga", "P", "P", "P", "P", "Ga", "P", "Ga", "P", "Ga", "Ga", "Ga", "Ga", "P", "P", "Ga", "Ga", "P", "Ga", "P", "Ga", "P", "P", "Ga", "P", "Ga", "P", "Ga", "P", "P", "Ga", "Ga", "Ni", "Ni", "Ni", "Ni", "Ni", "Ni", "Ni", "Ni", "Ni", "Ni", "Ni", "Ni", "Ge", "Ge", "Ge", "Ge", "Ge", "Ge", "Ge", "Ge", "Ge", "Ge", "Ge", "Ge", "Ni", "Ni", "Ni", "Ni", "Ni", "Ni", "Ni", "Ni", "Ni", "Ni", "Ni", "Ni", "Ge", "Ge", "Ge", "Ge", "Ge", "Ge", "Ge", "Ge", "Ge", "Ge", "Ge", "Ge", "Ni", "Ni", "Ni", "Ni", "Ni", "Ni", "Ni", "Ni", "Ni", "Ni", "Ni", "Ni", "Ge", "Ge", "Ge", "Ge", "Ge", "Ge", "Ge", "Ge", "Ge", "Ge", "Ge", "Ge", "Ni", "Ni", "Ni", "Ni", "Ni", "Ni"], "cartesian_positions_angstrom": [[0.222, 5.367, -17.982], [-8.941, 10.681, -17.925], [-2.521, 10.638, -17.88], [-1.894, 2.536, -17.89], [-6.97, 13.559, -17.828], [-4.382, 8.15, -17.747], [2.479, 5.83, -17.212], [-4.167, 5.965, -17.03], [-2.029, 8.492, -17.137], [0.398, 3.141, -17.125], [-6.751, 11.391, -17.004], [-8.577, 8.584, -16.98], [-3.77, 11.526, -16.223], [-10.238, 11.421, -16.186], [-5.834, 8.969, -16.051], [-8.483, 14.253, -16.127], [-3.258, 3.539, -16.11], [-0.71, 5.805, -15.927], [-1.077, 3.566, -15.35], [-3.473, 9.264, -15.341], [1.276, 6.886, -15.442], [-6.264, 14.62, -15.188], [-4.906, 7.021, -15.016], [-2.798, 5.633, -15.056], [-7.729, 12.362, -14.873], [-1.225, 7.885, -15.033], [3.144, 5.356, -14.988], [-5.617, 10.978, -14.89], [1.166, 2.483, -14.924], [-7.708, 7.968, -14.853], [0.876, 4.744, -14.063], [-1.043, 10.206, -14.062], [-0.942, 1.848, -13.983], [-3.036, 7.54, -13.952], [-5.829, 12.893, -13.815], [-7.716, 10.171, -13.815], [-6.363, 6.967, -13.357], [-9.285, 12.381, -13.292], [-3.977, 10.557, -13.298], [-10.796, 10.581, -13.247], [-3.95, 3.966, -11.891], [-1.722, 2.818, -11.86], [-2.089, 8.067, -11.657], [0.179, 4.272, -11.731], [-5.723, 13.562, -11.478], [-7.733, 9.572, -11.484], [-9.527, 13.736, -11.413], [-5.906, 8.129, -11.382], [-7.569, 14.991, -11.296], [-3.964, 9.43, -11.306], [1.99, 6.954, -9.793], [-1.965, 6.698, -9.744], [-3.892, 5.299, -9.818], [0.092, 5.535, -9.75], [-5.772, 12.227, -9.565], [-5.791, 6.703, -9.562], [-9.597, 12.347, -9.531], [-7.729, 10.935, -9.584], [-7.669, 16.476, -9.526], [-3.884, 10.864, -9.482], [-1.937, 8.092, -7.776], [-1.889, 2.774, -7.79], [-5.782, 8.121, -7.673], [-5.791, 13.656, -7.688], [-9.621, 13.704, -7.641], [-3.874, 4.04, -7.798], [0.03, 4.172, -7.774], [-7.694, 9.524, -7.697], [-7.696, 15.054, -7.649], [-3.853, 9.465, -7.632], [-7.703, 10.9, -5.777], [-5.779, 12.264, -5.78], [-3.859, 5.409, -5.827], [-1.934, 6.792, -5.801], [-3.858, 10.887, -5.76], [-5.782, 6.781, -5.755], [-11.559, 10.942, -5.739], [-9.622, 12.282, -5.764], [0.014, 5.466, -5.796], [1.936, 6.859, -5.824], [-5.781, 13.625, -3.854], [-7.708, 9.538, -3.854], [-1.927, 8.175, -3.854], [-3.854, 4.088, -3.854], [-5.781, 8.175, -3.854], [-3.854, 9.538, -3.854], [1.927, 2.725, -3.854], [-7.708, 14.988, -3.854], [-1.927, 2.725, -3.854], [0.0, 4.088, -3.854], [-7.708, 10.9, -1.927], [-5.781, 12.262, -1.927], [-3.854, 5.45, -1.927], [-1.927, 6.812, -1.927], [-3.854, 10.9, -1.927], [-5.781, 6.812, -1.927], [0.0, 0.0, -1.927], [-9.634, 12.262, -1.927], [0.0, 5.45, -1.927], [1.927, 6.812, -1.927], [-5.781, 13.625, 0.0], [-7.708, 9.538, 0.0], [-1.927, 8.175, 0.0], [-3.854, 4.088, 0.0], [-5.781, 8.175, 0.0], [-3.854, 9.538, 0.0], [1.927, 2.725, 0.0], [-7.708, 14.988, 0.0], [-1.927, 2.725, 0.0], [0.0, 4.088, 0.0], [-7.708, 10.9, 1.927], [-5.781, 12.262, 1.927], [-3.854, 5.45, 1.927], [-1.927, 6.812, 1.927], [-3.854, 10.9, 1.927], [-5.781, 6.812, 1.927], [-11.561, 10.9, 1.927], [-9.634, 12.262, 1.927], [0.0, 5.45, 1.927], [1.927, 6.812, 1.927], [-5.781, 13.625, 3.854], [-7.708, 9.538, 3.854], [-1.927, 8.175, 3.854], [-3.854, 4.088, 3.854], [-5.781, 8.175, 3.854], [-3.854, 9.538, 3.854], [1.927, 2.725, 3.854], [-7.708, 14.988, 3.854], [-1.927, 2.725, 3.854], [0.0, 4.088, 3.854], [-7.686, 10.922, 5.824], [-5.766, 12.329, 5.834], [-3.863, 5.466, 5.772], [-1.921, 6.799, 5.776], [-3.856, 10.961, 5.726], [-5.777, 6.85, 5.753], [-11.562, 10.828, 5.839], [-9.648, 12.229, 5.832], [-0.002, 5.412, 5.773], [1.93, 6.744, 5.714], [-0.011, 3.971, 7.639], [-3.831, 9.613, 7.622], [-3.852, 4.039, 7.651], [-5.755, 8.291, 7.613], [-7.741, 14.87, 7.8], [-1.958, 2.684, 7.569], [-7.656, 9.67, 7.849], [-1.961, 8.205, 7.664], [-5.695, 13.691, 7.816], [-9.665, 13.468, 7.866], [-0.138, 5.395, 9.458], [1.814, 6.684, 9.38], [-5.649, 6.804, 9.381], [-3.749, 10.996, 9.508], [-3.806, 5.372, 9.568], [-1.965, 6.839, 9.56], [-7.86, 16.23, 9.719], [-5.604, 12.434, 9.808], [-7.509, 10.984, 9.922], [-9.727, 12.134, 9.936], [-3.494, 9.63, 11.389], [-5.025, 7.841, 11.332], [-0.62, 4.231, 11.421], [-2.051, 2.351, 11.376], [-3.911, 4.694, 11.908], [-1.942, 7.43, 11.89], [2.759, 4.809, 12.004], [-6.734, 10.02, 12.057], [0.919, 2.018, 12.112], [-4.904, 12.906, 12.145], [-1.931, 5.234, 12.944], [-4.64, 10.628, 12.996], [0.146, 8.217, 12.954], [-1.964, 9.613, 13.013], [-6.488, 8.08, 13.077], [-10.861, 10.605, 13.102], [-8.6, 13.827, 13.188], [0.88, 4.295, 13.022], [-4.366, 6.416, 13.264], [-8.362, 9.61, 13.515], [2.296, 6.517, 13.422], [-6.855, 11.732, 13.445], [-6.489, 13.975, 13.989], [-9.044, 11.714, 14.185], [-0.05, 6.204, 14.135], [-2.735, 11.522, 14.208], [-4.453, 8.667, 14.269], [-1.865, 3.33, 14.293], [-2.85, 5.861, 15.069], [-0.915, 8.592, 15.091], [-5.38, 11.277, 15.215], [1.474, 3.235, 15.086], [3.76, 5.724, 15.21], [-7.192, 8.535, 15.292], [1.424, 5.423, 15.832], [-5.105, 5.285, 15.893], [-7.689, 10.693, 15.967], [-3.121, 7.994, 16.008], [-0.657, 2.393, 15.955], [-5.598, 13.504, 16.06], [-0.963, 6.636, 16.491], [-2.8, 3.987, 16.525], [-3.507, 12.052, 16.615], [-8.1, 14.678, 16.442], [-5.335, 9.4, 16.625], [-9.784, 12.264, 16.466], [1.339, 7.21, 17.284], [-0.473, 4.452, 17.146], [-5.039, 7.179, 17.259], [-9.61, 10.006, 17.235], [-3.042, 9.902, 17.318], [-7.483, 12.607, 17.275], [2.24, 4.75, 18.144], [0.27, 2.008, 18.172], [-4.219, 4.759, 18.179], [-4.859, 12.939, 18.286], [-2.289, 7.481, 18.241], [-6.809, 10.198, 18.224], [-10.875, 10.76, 18.991], [-8.977, 13.451, 18.867], [-1.888, 5.285, 18.844], [-6.395, 8.014, 18.96], [0.008, 8.024, 18.933], [-4.467, 10.734, 18.975], [2.273, 6.621, 19.549], [0.369, 3.946, 19.452], [-4.175, 6.641, 19.53], [-8.665, 9.41, 19.584], [-2.189, 9.397, 19.591], [-6.712, 12.082, 19.6], [-0.078, 6.102, 20.254], [-1.933, 3.394, 20.192], [-2.637, 11.576, 20.323], [-7.118, 14.264, 20.245], [-4.519, 8.822, 20.292], [-9.036, 11.604, 20.303], [3.713, 5.789, 21.24], [1.674, 3.103, 21.16], [-2.828, 5.891, 21.211], [-7.328, 8.566, 21.228], [-0.741, 8.521, 21.232], [-5.312, 11.27, 21.304], [1.415, 5.318, 21.85], [-0.637, 2.482, 21.893], [-5.166, 5.19, 21.954], [-5.773, 13.468, 22.001], [-3.058, 8.14, 22.002], [-7.636, 10.772, 21.948]]}}, {"contact_face": "(010)", "contact_strains_percent": [2.6, -0.4], "area_angstrom2": 63.0, "formula": "Ga45Ge31Ni32P45", "electron_barrier_eV": 1.26, "hole_barrier_eV": 0.98, "interface_energy_J_per_m2": 1.44, "rough_electron_barriers_at_the_semiconductors_upper_and_lower_faces_from_the_field_in_its_middle_eV": [1.17, 1.34], "k_mesh": [6, 2, 1], "largest_force_eV_per_angstrom": 0.086, "relaxation_settled": true, "thickest_mixed_layer_angstrom": 0.0, "contact_atoms": 63, "contact_atoms_over_3.6_angstrom_from_the_semiconductors": 44, "structure_from_the_learned_potential": {"lattice_angstrom": [[0.0, 5.45, 0.0], [-11.561, 0.0, 0.0], [-1.838, -2.054, 42.629]], "species": ["Ni", "Ni", "Ge", "Ge", "Ni", "Ge", "Ge", "Ni", "Ni", "Ni", "Ge", "Ni", "Ge", "Ge", "Ni", "P", "P", "Ga", "Ga", "P", "Ga", "Ga", "P", "Ga", "P", "Ga", "P", "P", "P", "P", "Ga", "Ga", "Ga", "Ga", "Ga", "Ga", "P", "P", "P", "Ga", "P", "Ga", "P", "Ga", "P", "Ga", "P", "Ga", "P", "Ga", "P", "Ga", "P", "Ga", "P", "Ga", "P", "Ga", "P", "Ga", "P", "Ga", "P", "Ga", "P", "Ga", "P", "Ga", "P", "Ga", "P", "Ga", "P", "Ga", "P", "Ga", "P", "Ga", "P", "Ga", "P", "P", "P", "P", "Ga", "Ga", "Ga", "Ga", "Ga", "P", "Ga", "P", "P", "P", "Ga", "P", "Ga", "P", "Ga", "P", "Ga", "Ga", "P", "Ga", "P", "Ni", "Ge", "Ge", "Ni", "Ni", "Ni", "Ge", "Ge", "Ge", "Ge", "Ni", "Ni", "Ni", "Ge", "Ni", "Ge", "Ni", "Ni", "Ni", "Ni", "Ge", "Ge", "Ge", "Ge", "Ge", "Ge", "Ge", "Ge", "Ni", "Ni", "Ni", "Ni", "Ni", "Ni", "Ni", "Ni", "Ge", "Ge", "Ge", "Ge", "Ge", "Ge", "Ge", "Ge", "Ni", "Ni", "Ni", "Ni"], "cartesian_positions_angstrom": [[-3.913, 5.363, -17.27], [-3.238, 2.753, -17.201], [-1.79, 0.98, -17.096], [-7.356, 0.869, -17.055], [-8.932, 2.627, -17.058], [-5.454, 3.686, -17.024], [-11.219, 3.628, -17.043], [-9.609, 5.346, -17.029], [-0.396, 5.291, -15.649], [-6.644, 2.464, -15.51], [-10.399, 1.587, -15.488], [-1.089, 2.573, -15.46], [-2.667, 4.298, -15.49], [-8.182, 4.185, -15.445], [-6.052, 5.33, -15.37], [-5.809, 1.45, -13.731], [-1.836, 1.522, -13.604], [-3.778, 5.556, -13.634], [-7.719, 5.473, -13.354], [-9.656, 1.324, -13.287], [-0.071, 5.458, -13.243], [-5.732, 2.724, -11.654], [-3.847, 4.155, -11.669], [-1.952, 2.733, -11.589], [-7.661, 4.072, -11.506], [-9.62, 2.789, -11.474], [-0.022, 4.05, -11.433], [-5.75, 1.378, -9.688], [-1.952, 1.369, -9.65], [-9.614, 1.361, -9.598], [-3.853, 5.43, -9.669], [-7.671, 5.465, -9.606], [-0.009, 5.486, -9.577], [-5.766, 2.727, -7.73], [-1.933, 2.726, -7.714], [-9.624, 2.741, -7.684], [-3.852, 4.091, -7.722], [-7.69, 4.093, -7.693], [-0.002, 4.089, -7.682], [-0.002, 0.007, -5.767], [-1.93, 1.365, -5.782], [-7.695, 0.006, -5.771], [-9.629, 1.362, -5.771], [-3.853, -0.002, -5.786], [-5.773, 1.368, -5.793], [-9.634, 2.725, -3.854], [0.0, 4.088, -3.854], [-5.781, 2.725, -3.854], [-7.708, 4.088, -3.854], [-1.927, 2.725, -3.854], [-3.854, 4.088, -3.854], [-7.708, 0.0, -1.927], [-9.634, 1.362, -1.927], [-3.854, 0.0, -1.927], [-5.781, 1.362, -1.927], [0.0, 0.0, -1.927], [-1.927, 1.362, -1.927], [-5.781, 2.725, 0.0], [-7.708, 4.088, 0.0], [-1.927, 2.725, 0.0], [-3.854, 4.088, 0.0], [-9.634, 2.725, 0.0], [0.0, 4.088, 0.0], [-3.854, 0.0, 1.927], [-5.781, 1.362, 1.927], [0.0, 0.0, 1.927], [-1.927, 1.362, 1.927], [-7.708, 0.0, 1.927], [-9.634, 1.362, 1.927], [-1.927, 2.725, 3.854], [-3.854, 4.088, 3.854], [-9.634, 2.725, 3.854], [0.0, 4.088, 3.854], [-5.781, 2.725, 3.854], [-7.708, 4.088, 3.854], [0.014, -0.003, 5.776], [-1.921, 1.352, 5.76], [-7.722, -0.008, 5.789], [-9.635, 1.369, 5.808], [-3.864, 0.012, 5.757], [-5.797, 1.359, 5.778], [-3.866, 4.072, 7.656], [-11.55, 4.088, 7.71], [-7.727, 4.082, 7.73], [-1.924, 2.74, 7.654], [-5.804, 2.724, 7.7], [-9.634, 2.708, 7.765], [-3.871, 5.449, 9.546], [-11.557, 5.489, 9.609], [-1.942, 1.354, 9.554], [-7.725, 5.424, 9.673], [-5.806, 1.319, 9.608], [-9.624, 1.38, 9.757], [-3.921, 4.01, 11.404], [-1.92, 2.751, 11.428], [-11.57, 4.11, 11.51], [-5.839, 2.642, 11.528], [-7.67, 4.098, 11.636], [-9.638, 2.769, 11.718], [-2.07, 1.294, 13.254], [-3.918, 5.296, 13.299], [-0.334, 5.043, 13.632], [-5.688, 1.59, 13.677], [-7.012, 4.83, 13.849], [-9.841, 2.093, 14.017], [-3.733, 1.776, 14.911], [-7.765, 1.844, 15.239], [-9.031, 4.505, 15.323], [-5.816, 3.224, 15.315], [-11.187, 3.418, 15.326], [-10.794, 0.661, 15.445], [-1.373, 1.827, 15.453], [-3.759, 4.406, 15.524], [-6.24, 4.88, 17.02], [-0.552, 4.944, 17.022], [-2.228, 3.309, 17.041], [-2.8, 0.519, 17.07], [-8.512, 0.55, 17.108], [-4.531, 2.134, 17.098], [-7.898, 3.26, 17.164], [-10.127, 2.275, 17.175], [-10.824, 0.592, 18.759], [-5.047, 0.559, 18.779], [-11.501, 3.339, 18.792], [-5.714, 3.295, 18.823], [-9.209, 4.356, 18.798], [-3.452, 4.319, 18.786], [-7.294, 1.603, 18.835], [-1.539, 1.635, 18.757], [-0.556, 4.982, 20.47], [-6.346, 4.962, 20.487], [-10.205, 2.243, 20.48], [-4.4, 2.228, 20.492], [-8.619, 0.539, 20.49], [-2.815, 0.532, 20.47], [-7.936, 3.261, 20.506], [-2.134, 3.261, 20.482], [-10.824, 0.589, 22.177], [-5.03, 0.572, 22.17], [-11.505, 3.318, 22.172], [-5.722, 3.308, 22.162], [-9.24, 4.341, 22.176], [-3.422, 4.326, 22.184], [-7.312, 1.583, 22.184], [-1.526, 1.615, 22.182], [-0.537, 4.954, 23.878], [-6.376, 4.989, 23.847], [-10.195, 2.245, 23.86], [-4.376, 2.245, 23.792], [-8.619, 0.526, 23.9], [-2.799, 0.524, 23.859], [-7.931, 3.249, 23.819], [-2.15, 3.267, 23.933]]}, "structure_relaxed_in_r2scan": {"lattice_angstrom": [[0.0, 5.45, 0.0], [-11.561, 0.0, 0.0], [-1.856, -2.047, 42.675]], "species": ["Ni", "Ni", "Ge", "Ge", "Ni", "Ge", "Ge", "Ni", "Ni", "Ni", "Ge", "Ni", "Ge", "Ge", "Ni", "P", "P", "Ga", "Ga", "P", "Ga", "Ga", "P", "Ga", "P", "Ga", "P", "P", "P", "P", "Ga", "Ga", "Ga", "Ga", "Ga", "Ga", "P", "P", "P", "Ga", "P", "Ga", "P", "Ga", "P", "Ga", "P", "Ga", "P", "Ga", "P", "Ga", "P", "Ga", "P", "Ga", "P", "Ga", "P", "Ga", "P", "Ga", "P", "Ga", "P", "Ga", "P", "Ga", "P", "Ga", "P", "Ga", "P", "Ga", "P", "Ga", "P", "Ga", "P", "Ga", "P", "P", "P", "P", "Ga", "Ga", "Ga", "Ga", "Ga", "P", "Ga", "P", "P", "P", "Ga", "P", "Ga", "P", "Ga", "P", "Ga", "Ga", "P", "Ga", "P", "Ni", "Ge", "Ge", "Ni", "Ni", "Ni", "Ge", "Ge", "Ge", "Ge", "Ni", "Ni", "Ni", "Ge", "Ni", "Ge", "Ni", "Ni", "Ni", "Ni", "Ge", "Ge", "Ge", "Ge", "Ge", "Ge", "Ge", "Ge", "Ni", "Ni", "Ni", "Ni", "Ni", "Ni", "Ni", "Ni", "Ge", "Ge", "Ge", "Ge", "Ge", "Ge", "Ge", "Ge", "Ni", "Ni", "Ni", "Ni"], "cartesian_positions_angstrom": [[-3.887, 5.372, -17.282], [-3.229, 2.753, -17.238], [-1.769, 0.991, -17.093], [-7.34, 0.818, -17.046], [-8.913, 2.588, -17.08], [-5.435, 3.713, -17.044], [-11.175, 3.597, -17.044], [-9.597, 5.344, -17.034], [-0.366, 5.273, -15.696], [-6.638, 2.48, -15.559], [-10.368, 1.581, -15.476], [-1.07, 2.558, -15.455], [-2.619, 4.296, -15.514], [-8.247, 4.136, -15.424], [-6.108, 5.284, -15.305], [-5.813, 1.459, -13.766], [-1.856, 1.524, -13.589], [-3.786, 5.548, -13.674], [-7.725, 5.474, -13.35], [-9.681, 1.286, -13.274], [-0.11, 5.412, -13.303], [-5.744, 2.716, -11.666], [-3.862, 4.153, -11.688], [-1.973, 2.728, -11.578], [-7.678, 4.059, -11.514], [-9.64, 2.776, -11.48], [-0.04, 4.042, -11.456], [-5.764, 1.37, -9.697], [-1.966, 1.358, -9.649], [-9.626, 1.351, -9.603], [-3.87, 5.42, -9.682], [-7.684, 5.454, -9.612], [-0.021, 5.478, -9.598], [-5.777, 2.722, -7.74], [-1.941, 2.722, -7.72], [-9.635, 2.735, -7.693], [-3.862, 4.088, -7.727], [-7.7, 4.089, -7.694], [-0.01, 4.089, -7.691], [-0.008, 0.006, -5.773], [-1.936, 1.367, -5.785], [-7.702, 0.006, -5.774], [-9.635, 1.363, -5.775], [-3.859, -0.003, -5.791], [-5.779, 1.369, -5.796], [-9.634, 2.725, -3.854], [0.0, 4.088, -3.854], [-5.781, 2.725, -3.854], [-7.708, 4.088, -3.854], [-1.927, 2.725, -3.854], [-3.854, 4.088, -3.854], [-7.708, 0.0, -1.927], [-9.634, 1.362, -1.927], [-3.854, 0.0, -1.927], [-5.781, 1.362, -1.927], [0.0, 0.0, -1.927], [-1.927, 1.362, -1.927], [-5.781, 2.725, 0.0], [-7.708, 4.088, 0.0], [-1.927, 2.725, 0.0], [-3.854, 4.088, 0.0], [-9.634, 2.725, 0.0], [0.0, 4.088, 0.0], [-3.854, 0.0, 1.927], [-5.781, 1.362, 1.927], [0.0, 0.0, 1.927], [-1.927, 1.362, 1.927], [-7.708, 0.0, 1.927], [-9.634, 1.362, 1.927], [-1.927, 2.725, 3.854], [-3.854, 4.088, 3.854], [-9.634, 2.725, 3.854], [0.0, 4.088, 3.854], [-5.781, 2.725, 3.854], [-7.708, 4.088, 3.854], [0.023, -0.004, 5.78], [-1.912, 1.354, 5.764], [-7.712, -0.009, 5.795], [-9.625, 1.372, 5.809], [-3.855, 0.011, 5.763], [-5.788, 1.362, 5.781], [-3.851, 4.071, 7.662], [-11.535, 4.088, 7.714], [-7.709, 4.085, 7.741], [-1.908, 2.737, 7.666], [-5.789, 2.72, 7.712], [-9.616, 2.708, 7.772], [-3.849, 5.452, 9.554], [-11.535, 5.492, 9.614], [-1.921, 1.36, 9.572], [-7.703, 5.42, 9.697], [-5.783, 1.324, 9.626], [-9.601, 1.383, 9.764], [-3.896, 4.024, 11.421], [-1.897, 2.761, 11.447], [-11.543, 4.118, 11.518], [-5.813, 2.649, 11.552], [-7.649, 4.104, 11.668], [-9.618, 2.766, 11.73], [-2.008, 1.292, 13.273], [-3.852, 5.308, 13.314], [-0.274, 5.021, 13.655], [-5.68, 1.601, 13.702], [-6.995, 4.857, 13.891], [-9.868, 2.087, 14.037], [-3.755, 1.773, 14.907], [-7.811, 1.823, 15.264], [-9.038, 4.518, 15.373], [-5.85, 3.208, 15.352], [-11.208, 3.42, 15.36], [-10.812, 0.659, 15.493], [-1.38, 1.84, 15.478], [-3.766, 4.374, 15.525], [-6.285, 4.889, 17.044], [-0.578, 4.983, 17.058], [-2.251, 3.32, 17.074], [-2.836, 0.534, 17.077], [-8.553, 0.55, 17.186], [-4.545, 2.151, 17.113], [-7.906, 3.239, 17.21], [-10.144, 2.29, 17.202], [-10.839, 0.597, 18.82], [-5.065, 0.563, 18.794], [-11.53, 3.341, 18.82], [-5.737, 3.303, 18.852], [-9.23, 4.342, 18.826], [-3.481, 4.326, 18.81], [-7.304, 1.606, 18.868], [-1.561, 1.615, 18.784], [-0.581, 4.992, 20.504], [-6.356, 4.984, 20.511], [-10.209, 2.257, 20.499], [-4.416, 2.221, 20.505], [-8.636, 0.54, 20.516], [-2.833, 0.526, 20.535], [-7.943, 3.268, 20.561], [-2.154, 3.262, 20.49], [-10.83, 0.602, 22.202], [-5.031, 0.58, 22.222], [-11.516, 3.322, 22.182], [-5.732, 3.317, 22.172], [-9.255, 4.356, 22.215], [-3.436, 4.315, 22.217], [-7.316, 1.575, 22.214], [-1.528, 1.625, 22.218], [-0.537, 4.952, 23.905], [-6.401, 4.992, 23.888], [-10.206, 2.255, 23.897], [-4.384, 2.262, 23.825], [-8.627, 0.533, 23.953], [-2.798, 0.531, 23.892], [-7.933, 3.244, 23.828], [-2.161, 3.269, 23.97]]}}], "notes_on_the_results": {"notes": ["the search could add or remove atoms at the chemical potentials given, as if from a reservoir, and the interface energy includes what that gained; had the two crystals been their only source, with pure elements left over, the same cells would give 1.31 J/m², or less if those elements reacted in turn"]}, "run_times": ["structure search with the learned potential PET-MAD, 5 runs (101 to 248 atoms): 334 to 1,006 s each on 16 vCPUs (Intel Xeon).", "r²SCAN relaxation in our DFT code, 3 runs (101 to 209 atoms): 80 to 754 s each on 16 vCPUs (AMD EPYC, Intel Xeon).", "r²SCAN single point in our DFT code (101 atoms): 231 s on 16 vCPUs (AMD EPYC).", "r²SCAN single point in our DFT code, 2 runs (209 to 248 atoms): 225 to 447 s each on 60 vCPUs (AMD EPYC).", "r²SCAN relaxation in our DFT code (248 atoms): 329 s on 60 vCPUs (AMD EPYC).", "r²SCAN single point in our DFT code (153 atoms): 192 s on 16 vCPUs (AMD EPYC)."]}